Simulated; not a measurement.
{"formula": "CaFeF5", "space_group": "C2/c", "property": "relaxed structure and formation energy", "method": {"name": "r²SCAN+U (U = 2.5 eV on Fe)", "program": "dft", "known_error": "On oxides and halides with a U in our tests, it missed measured formation enthalpies by 0.03 eV per atom and volumes by 1% on average. Its competing phases and elements may have used any of our builds. Put on one zero, their energies agreed within 0.13 meV per atom in nine of ten, but about one magnetic run in fifty ended in another state."}, "notes": ["A learned potential took the relaxation's first steps, and DFT finished it. No distortion of lower symmetry was looked for, except any that an order of spins or orbitals brings, so the crystal may be unstable against one.", "The hull is built from a list of measured and predicted phases of these elements, in the same method. Most of those were relaxed by a learned potential and then loosely by DFT, which in a few left the potential's cell as it was.", "The energies of the metals with a U, and of O₂, F₂ and Cl₂, each have a shift that is fitted to measured formation enthalpies.", "In our tests on fluorides of Cr and Co, the method favoured the metal's higher valence by about 0.2 eV per metal atom, which bears on the energy above the hull.", "A label such as F1 counts that element's sites, in the structure's order.", "The formation energy is relative to fcc Ca, Fe's fitted energy and F₂'s fitted energy.", "The relaxed crystal is itself among the listed phases, one from the Materials Project.", "Its gap is called direct or indirect in the zone of the magnetic cell, which is twice as large as the crystal's primitive cell and folds its bands.", "In our tests on five chlorides and bromides, the gap in r²SCAN with a U was up to 1.5 eV too narrow. We have tested no fluoride, whose gap may be several eV too narrow.", "r²SCAN+U can choose the wrong magnetic order, or give one to a crystal that really has none."], "structure": {"cell": {"a": 9.029, "b": 6.488, "c": 7.648, "beta": 115.16}, "sites": [["Ca", "4e", 0, 0.4553, 0.25], ["Fe", "4a", 0, 0, 0], ["F", "4e", 0, 0.0782, 0.25], ["F", "8f", 0.0126, 0.2965, 0.9706], ["F", "8f", 0.2303, 0.022, 0.6191]], "relaxed_in": "r²SCAN+U (U = 2.5 eV on Fe)", "before_relaxation": {"source": "a calculated one from the Materials Project", "space_group": "C2/c", "cell": {"a": 9.043, "b": 6.488, "c": 7.637, "beta": 115.27}, "sites": [["Ca", "4e", 0, 0.454, 0.25], ["Fe", "4a", 0, 0, 0], ["F", "4e", 0, 0.0818, 0.25], ["F", "8f", 0.0113, 0.2959, 0.9685], ["F", "8f", 0.2295, 0.0197, 0.6194]]}}, "values": {"formation_energy_eV_per_atom": -3.316, "energy_above_hull_meV_per_atom": 17, "band_gap_eV": 3.65, "gap_is_direct": true, "least_direct_gap_eV": 3.65, "density_g_per_cm3": 3.13, "volume_Å3_per_atom": 14.48, "magnetic_order": "antiferromagnetic", "kind_of_order_is_decided_in_this_method": true, "net_moment_μB_per_formula_unit": 0.0, "dimensions_of_bonding": 3, "is_polar": false, "nearest_neighbours_Å": {"Fe–F": 1.89, "Ca–F": 2.21}, "neighbours": {"Ca": "7 F at 2.21 to 2.45 Å [distorted CaF₇ pentagonal bipyramid]", "Fe": "6 F (2 at 1.89, 2 at 1.95 and 2 at 1.98 Å) [FeF₆ octahedron, angles 83 to 97°]", "F1": "2 Fe at 1.98 Å (150° apart) and 1 Ca at 2.45 Å", "F2": "1 Fe at 1.95 Å and 2 Ca at 2.30 and 2.42 Å", "F3": "1 Fe at 1.89 Å and 1 Ca at 2.21 Å"}, "shortest_distances_of_other_pairs_Å": {"Ca–Fe": 3.52, "Fe–Fe": 3.82, "Ca–Ca": 3.87}, "lowest_mixture_of_other_formulas": [{"formula": "FeF3", "space_group": "R-3c", "share_of_atoms": 0.571, "formation_energy_eV_per_atom": -2.638, "structure_is_from": "the Materials Project"}, {"formula": "CaF2", "space_group": "Fm-3m", "share_of_atoms": 0.429, "formation_energy_eV_per_atom": -4.259, "structure_is_from": "the Materials Project"}], "energy_above_that_mixture_meV_per_atom": 17}, "measured": ["Measured on CaFeF5 (P21/c): density 3.22 g/cm³.", "Measured on CaFeF5 (P21/c): volume 14.11 Å³/atom (diffraction)."], "notes_on_the_results": {"notes": ["Through its 7 F, Ca shares edges with 2 Ca and 2 Fe, and corners with 4 Fe. Through its 6 F, Fe shares edges with 2 Ca, and corners with 4 Ca and 2 Fe (Fe–F–Fe 150°).", "Another structure of this formula, a measured one (COD 1534684) in space group P2_1/c, lies 2 meV per atom below the crystal, which counts as a tie, and its volume is about 2% smaller.", "Occupations of the d shells' natural orbitals, out of 1 for each spin, with U = 2.5 eV on Fe: Fe, majority 0.99 × 5 and minority 0.22, 0.18, 0.09 × 2, 0.06."]}, "run_times": {"relaxation_and_ground_state": ["r²SCAN+U single point, 4 runs (14 atoms, 48 k-points, spin-polarised): from 7 s (light settings) to 51 s on 4 vCPUs, summing to 80 s.", "r²SCAN+U single point, 5 runs (spin-polarised): from 8 s (14 atoms, 196 k-points) to 43 s (28 atoms, 105 k-points) on 16 vCPUs, summing to 90 s.", "r²SCAN+U relaxation, 2 runs (spin-polarised, 5 steps): 24 s (14 atoms, 48 k-points) and 78 s (28 atoms, 24 k-points) on 4 vCPUs (Intel Xeon).", "r²SCAN+U single point, 4 runs (14 atoms, light settings): from 8 s (48 k-points) to 15 s (60 k-points, spin-polarised) on 4 vCPUs (AMD EPYC), summing to 48 s.", "r²SCAN+U single point, 4 runs (28 atoms, spin-polarised, light settings): from 7 s (24 k-points) to 12 s (30 k-points) on 16 vCPUs (AMD EPYC), summing to 35 s.", "r²SCAN+U single point with band energies, 2 runs (28 atoms, 105 k-points, spin-polarised): 4 s (bands at 15 k-points) and 5 s (bands at 109 k-points) on one H100 GPU.", "r²SCAN+U single point with band energies (28 atoms, 105 k-points, bands at 105 k-points, spin-polarised): 2.3 min on 16 vCPUs (AMD EPYC).", "Together these used 85 vCPU-minutes and 9 s of an H100."]}}